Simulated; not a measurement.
{"formula": "Rb3AuPb4", "space_group": "Pmmn", "property": "orbital make-up of the electronic states", "method": {"name": "r²SCAN, with Löwdin's projections of the states", "program": "our DFT code", "known_error": "In our tests on 61 crystals, our DFT code and VASP agreed within 0.05 eV on a centre and 1 point on a share nine times in ten, but another choice of orbitals often changes a share by 10 to 60% of itself, and typically moves a centre by 0.1 eV, or by 0.3 for an early metal's d and 0.7 for a metal's p."}, "notes": ["Our DFT code projects the states on free atoms' orbitals, made orthogonal by Löwdin's method, and our own script averages over energy, so counts and shares are approximate.", "A shell's centre is the mean energy of the middle 80% of its filled states, over all its element's atoms, and its marks are the means around their 10% and 90% points. Its count includes its share of the bonds, so a formally empty shell has one too.", "Energies are from the valence-band top, and states are counted down to −12 eV, or −17 for Rb 4p, Pb 6s and Pb 6p. A shell may have gaps between its marks, so its centre is a mean and needn't be a level. Weight in a distant band can pull a mark far out, and the centre too.", "The shares of the highest filled and the lowest empty state are means over any states that are degenerate with them. Those within 0.3 eV can differ, since a flatter band nearby can outweigh that state.", "The rest of the states lies in shells that aren't named, such as most elements' outer s, or in no orbital, as between the atoms. Most metals' empty p shells aren't projected on, so their neighbours' counts and shares take in part of that weight.", "These states are calculated without spin–orbit coupling, which would split Au 5d, Pb 6p and Rb 4p.", "The remaining notes are on the crystal's structure and ground state.", "Without spin–orbit coupling, the gap in r²SCAN of a compound of Pb, Bi or Po can be far wider than the real one, as it is in PbTe and Bi₂Te₃."], "caution": "The crystal's structure or ground state is in some doubt; see the notes after the results.", "values": {"filled_shells": {"Rb 4p": {"electrons_per_atom": 6.0, "centre_eV": -12.43, "lower_mark_eV": -12.6, "upper_mark_eV": -12.3}, "Au 5d": {"electrons_per_atom": 9.7, "centre_eV": -3.92, "lower_mark_eV": -4.1, "upper_mark_eV": -3.6}, "Pb 6s": {"electrons_per_atom": 1.7, "centre_eV": -7.92, "lower_mark_eV": -10.3, "upper_mark_eV": -4.4}, "Pb 6p": {"electrons_per_atom": 2.8, "centre_eV": -1.48, "lower_mark_eV": -6.2, "upper_mark_eV": -0.4}}, "shares_within_0.3_eV_of_the_valence_band_top_percent": {"Pb 6p": 88, "Pb 6s": 4, "Au 5d": 2, "the rest": 6}, "shares_within_0.3_eV_of_the_conduction_band_bottom_percent": {"Pb 6p": 65, "Pb 6s": 4, "Au 5d": 1, "the rest": 30}, "shares_of_the_highest_filled_state_percent": {"Pb 6p": 91, "Au 5d": 1, "Pb 6s": 1, "the rest": 6}, "shares_of_the_lowest_empty_state_percent": {"Pb 6p": 63, "Pb 6s": 4, "Au 5d": 1, "the rest": 31}}, "structure": {"origin_choice": 2, "cell": {"a": 7.182, "b": 13.408, "c": 6.896}, "sites": [["Rb", "2a", 0.25, 0.25, 0.0528], ["Rb", "4e", 0.25, 0.0001, 0.6753], ["Au", "2b", 0.25, 0.75, 0.8159], ["Pb", "4e", 0.25, 0.6292, 0.1674], ["Pb", "4f", 0.5213, 0.25, 0.5351]], "relaxed_in": "r²SCAN", "starting_structure": "a calculated one from the Materials Project"}, "ground_state": {"method": "r²SCAN", "program": "our DFT code", "energy_above_hull_meV_per_atom": 0, "magnetic_order": "none"}, "notes_on_the_results": {"notes": ["The highest energy at which Rb 4p holds most of the states is −12.30 eV, and the next band begins 1.80 eV above that.", "The remaining notes are on the crystal's structure and ground state.", "The crystal's relaxation moved far from the starting structure."]}, "run_times": {"this_property": ["Our DFT code, r²SCAN single point with density of states (16 atoms, 60 k-points, 320-point k-mesh for the density of states): 59 s on 16 vCPUs (AMD EPYC)."]}}